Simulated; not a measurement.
{"film": "amorphous In–Zn oxide (In:Zn = 5:1)", "defect": "an oxygen vacancy", "method": "Plane-wave PAW DFT in VASP 6.6.1, with the potentials In_d, Ga_d_GW, Zn, O and H, at 450 eV, in a periodic amorphous cell of about 72 metal atoms, made self-consistent at the one k-point (¼, ¼, ¼). Each run begins with a rough one in PBEsol, which in a charged cell gives a BRMIX warning, as it starts from neutral atoms. Every run is a single point at a structure that r²SCAN relaxed in our DFT code, in a cell that a learned potential had quenched. A defect's structure is a minimum from a search about one site. It needn't be the lowest there, nor its charge the stable one. The cell has one defect for about 100 O, and a uniform background cancels any charge. Its O are matched to the perfect film's by the least movement, which also names any vacant site, and a distance from the defect is from the nearest of that site and its H. The O K edge is the absorption of X-rays by one O's 1s electron, in the dipole approximation, as the mean of three polarisations. The cell is made self-consistent, without spin, with a whole 1s electron or half of one taken from that O and from the cell, in the meta-GGA r²SCAN or LAK. With that density held, the empty levels are found at four special k-points. A line's energy is its level, plus the cost in total energy of the whole hole in the same functional, plus one constant for each method, which puts crystalline ZnO's highest peak at 537.6 eV, the median of seven published spectra, which span 1.1 eV. Lines are Gaussians, 1 eV wide at half height, and there are no vibrations or excitations of a second electron. Everything is for 528 to 548 eV. The edge is where the cross-section first reaches 0.25 Mb, the mean energy is weighted by it, and a peak is a maximum that stands out by 3% of the highest. An initial-state shift is the depth of r²SCAN's 1s level with no hole, less the mean in the perfect cell. For that, the levels of the half of the atoms that lie furthest from the defect are aligned with the perfect cell's. The O is the hydroxyl's, or at a vacancy the one within 4 Å whose level the vacancy changes most, up or down. It's compared with the O at the same site of the perfect film. A film's spectrum would be the mean over all its O. In, Ga and Zn count as bonded to O within 2.65, 2.35 and 2.5 Å, and to H within 2.45, 2.2 and 2.25, and H to O within 1.3.", "film's_making": "The film is modelled by 7 cubic, periodic and stoichiometric cells of 174 atoms, with no surface and no hydrogen of their own. A learned potential cooled each from a melt, at 30 K/ps from 1,900 to 700 K, at no pressure. Most compositions were cooled more slowly, but those like this one then tend to crystallise. 1 more of this film's cells was dropped for beginning to crystallise. r²SCAN relaxed the cells to zero pressure, though a cube keeps a shear stress of about 1 GPa, and aged them: it put a vacancy (neutral, and +2) or a proton at each O, or a hydride beside each metal atom, relaxed, undid that and relaxed again, and kept any form that was over 0.04 eV lower with no O–O or metal–metal bond. A wider search can still find lower ones. A sputtered or ALD film isn't made so, and its structure may differ.", "known_errors": "At three sites in r²SCAN with a whole hole, a 3×3×3 mesh in place of the four k-points changed the cross-section by 1% on average, and moved the edge and peaks by at most 0.1 eV, though a faint peak can come or go. No larger cell was tried, and no second code has repeated a spectrum.", "lab_check": "Six measured peaks of crystalline β-Ga₂O₃, In₂O₃ and Mg(OH)₂ were compared with our nearest ones. On the scale that we had fixed beforehand, from the highest peaks of ZnO and MgO, r²SCAN's with a whole hole were 1.0 eV off on average, or 30% of the peaks' spacing, which misses our bar of 15%. That matched different peaks of MgO, so after seeing the spectra we set the scale here on ZnO alone. On it the miss is 0.5 eV (15%) with a whole hole in either functional, which is no fresh test. Half a hole does as well on the oxides, but gives no separate first peak in the hydroxide. The heights weren't checked, and we found no measured spectrum of a film like these or of a defect.", "series": "O K edges: oxygen vacancies in amorphous In–Zn oxide (In:Zn = 5:1)", "cell": {"name": "cell 6, site 100", "atoms_with_no_defect": "In60 Zn12 O102", "side_Å": 13.24, "film's_density_g/cm³": 6.63}, "charge": "0", "metals_about_the_vacant_site_in_the_perfect_film": "In2Zn", "atoms_within_4_Å_of_the_defect_or_described_below,_by_their_numbers_in_this_cell,_xyz_in_Å": "the vacant site: 0.00 0.00 0.00; Zn 69: 0.17 -0.71 -1.55; In 8: 1.58 1.27 -0.32; In 38: -2.53 0.16 0.10; O 145: -1.73 0.05 -1.92; O 137: 1.86 -0.64 1.86; Zn 65: -0.77 1.54 2.09; O 86: 1.05 1.94 1.73; O 89: -1.86 -0.27 2.15; In 47: -0.12 -1.22 2.75; O 168: 0.12 2.96 -0.66; O 156: 0.25 -2.80 1.40; O 153: -0.02 -2.73 -1.64; O 129: -2.26 2.07 0.89; O 122: -2.72 -1.91 -0.26; O 77: 2.85 -1.74 -0.88; O 102: 1.14 -0.34 -3.26; In 13: -1.30 -3.48 0.15; In 9: 2.39 -2.57 1.32; O 88: 3.64 1.01 -1.23", "about_this_form": ["In r²SCAN this form's highest filled level lies over the conduction edge or within 0.3 eV of it, so in a larger cell the band may take its electrons."], "O": "atom 89", "is": "the most changed O within 4 Å", "neighbours_(and_how_many_O_each_metal_has)": "In at 2.08 Å (5 O), Zn at 2.11 Å (4 O), In at 2.20 Å (5 O), In at 2.36 Å (6 O)", "from_the_defect_Å": 2.85, "in_the_perfect_film": "Zn at 2.02 Å (4 O), In at 2.09 Å (6 O), In at 2.21 Å (6 O), In at 2.29 Å (6 O)", "moved_from_there_Å": 0.24, "initial-state_shift_in_r²SCAN_eV": 0.4, "of_which_the_change_from_the_perfect_film_eV": 0.87, "absorption_in_the_perfect_film": {"cross-section_in_Mb_at_every_0.5_eV_from_528_eV": {"r²SCAN, whole hole": "0.00 0.00 0.00 0.00 0.02 0.05 0.09 0.17 0.32 0.54 0.77 0.99 1.09 0.94 0.69 0.58 0.55 0.55 0.64 0.83 0.96 0.84 0.67 0.62 0.63 0.60 0.54 0.49 0.43 0.39 0.33 0.30 0.29 0.27 0.25 0.25 0.25 0.26 0.27 0.28 0.31", "r²SCAN, half a hole": "0.00 0.00 0.01 0.02 0.05 0.08 0.13 0.22 0.36 0.53 0.74 0.95 1.08 1.01 0.83 0.73 0.65 0.63 0.74 0.98 1.07 0.95 0.87 0.87 0.84 0.79 0.74 0.64 0.56 0.47 0.41 0.38 0.36 0.33 0.30 0.28 0.28 0.29 0.30 0.32 0.35", "LAK, whole hole": "0.00 0.00 0.00 0.01 0.02 0.05 0.10 0.17 0.32 0.52 0.75 0.98 1.09 0.93 0.67 0.56 0.52 0.53 0.63 0.82 0.93 0.81 0.64 0.59 0.59 0.57 0.52 0.48 0.43 0.39 0.33 0.30 0.28 0.26 0.25 0.25 0.25 0.26 0.27 0.28 0.31"}, "peaks_in_eV_(and_Mb)": {"r²SCAN, whole hole": "533.9 (1.09), 538.0 (0.96)", "r²SCAN, half a hole": "534.1 (1.09), 537.9 (1.07)", "LAK, whole hole": "533.9 (1.09), 538.0 (0.93)"}, "edge_eV": {"r²SCAN, whole hole": 531.79, "r²SCAN, half a hole": 531.62, "LAK, whole hole": 531.8}, "mean_energy_eV": {"r²SCAN, whole hole": 538.17, "r²SCAN, half a hole": 538.37, "LAK, whole hole": 538.18}}, "absorption_with_the_defect": {"cross-section_in_Mb_at_every_0.5_eV_from_528_eV": {"r²SCAN, whole hole": "0.00 0.00 0.00 0.00 0.00 0.03 0.11 0.25 0.47 0.83 1.15 1.24 1.18 0.94 0.69 0.57 0.56 0.56 0.55 0.55 0.57 0.58 0.54 0.46 0.42 0.42 0.38 0.33 0.32 0.32 0.34 0.34 0.35 0.38 0.37 0.33 0.33 0.38 0.42 0.44 0.45", "r²SCAN, half a hole": "0.00 0.00 0.00 0.00 0.02 0.07 0.16 0.30 0.51 0.78 1.07 1.37 1.41 1.19 0.91 0.75 0.74 0.72 0.67 0.68 0.74 0.74 0.66 0.59 0.56 0.49 0.42 0.38 0.39 0.41 0.39 0.40 0.44 0.44 0.39 0.35 0.38 0.42 0.45 0.47 0.49", "LAK, whole hole": "0.00 0.00 0.00 0.00 0.01 0.04 0.12 0.26 0.48 0.86 1.16 1.21 1.12 0.90 0.68 0.56 0.54 0.52 0.51 0.52 0.55 0.57 0.52 0.44 0.40 0.40 0.37 0.32 0.31 0.32 0.33 0.34 0.35 0.37 0.37 0.33 0.33 0.38 0.41 0.43 0.44"}, "peaks_in_eV_(and_Mb)": {"r²SCAN, whole hole": "533.5 (1.24), 538.4 (0.58), 544.7 (0.38)", "r²SCAN, half a hole": "533.8 (1.44), 538.2 (0.76), 544.3 (0.45)", "LAK, whole hole": "533.4 (1.21), 538.4 (0.57), 544.7 (0.38)"}, "edge_eV": {"r²SCAN, whole hole": 531.49, "r²SCAN, half a hole": 531.34, "LAK, whole hole": 531.48}, "mean_energy_eV": {"r²SCAN, whole hole": 538.12, "r²SCAN, half a hole": 538.11, "LAK, whole hole": 538.12}}, "change_from_the_perfect_film_eV": {"edge": {"r²SCAN, whole hole": -0.3, "r²SCAN, half a hole": -0.27, "LAK, whole hole": -0.31}, "mean energy": {"r²SCAN, whole hole": -0.05, "r²SCAN, half a hole": -0.26, "LAK, whole hole": -0.06}}, "run_times": ["r²SCAN ground state, with core levels and field gradients, in VASP, 2 runs (173 to 174 atoms): 572 to 717 s each on 16 vCPUs (AMD EPYC).", "r²SCAN single point with a core hole, and its absorption at that density, in VASP, 2 runs (173 to 174 atoms): 1,498 to 1,530 s each on 16 vCPUs (AMD EPYC, Intel Xeon).", "r²SCAN single point with half a core hole, and its absorption at that density, in VASP, 2 runs (173 to 174 atoms): 2,009 to 2,811 s each on 16 vCPUs (AMD EPYC).", "LAK single point with a core hole, and its absorption at that density, in VASP, 2 runs (173 to 174 atoms): 2,248 to 3,065 s each on 16 vCPUs (AMD EPYC).", "LAK ground state, with core levels and field gradients, in VASP, 2 runs (173 to 174 atoms): 835 to 874 s each on 16 vCPUs (AMD EPYC, Intel Xeon)."]}